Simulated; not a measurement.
{"formula": "Mg2GeBr6", "space_group": "P-31m", "property": "spin–orbit splittings at the band edges", "method": {"name": "r²SCAN with spin–orbit coupling", "program": "dft", "known_error": "In our tests on 11 semiconductors with no atom heavier than tellurium, r²SCAN's split-off energies were typically 5% under the measured ones (in Carrier and Wei, arXiv:cond-mat/0403409), while its gaps are usually too narrow, and its spin splittings have had only one test against measurement (Sakano et al., arXiv:1205.3005)."}, "notes": ["The bands, and so the gap, were made self-consistent with spin–orbit coupling, with no atom moved.", "The crystal has an inversion, which with time reversal keeps every level twofold, so no band's spins are split.", "The remaining notes are on the crystal's structure and ground state.", "The gap of a halide in r²SCAN+rVV10 is typically 25 to 35% too narrow, by our tests."], "structure": {"cell": {"a": 6.75, "c": 6.274}, "sites": [["Mg", "2c", "1/3", "2/3", 0], ["Ge", "1a", 0, 0, 0], ["Br", "6k", 0.3475, 0, 0.243]], "relaxed_in": "r²SCAN+rVV10", "starting_structure": "a calculated one from the Alexandria database"}, "values": {"r²SCAN_gap_without_the_coupling_eV": 3.49, "r²SCAN_gap_with_the_coupling_eV": 3.46, "valence_top_at": "A", "conduction_bottom_at": "A", "valence_spin_splitting_meV": 0, "valence_spin_splitting_coefficient_α_eV_Å": 0, "conduction_spin_splitting_meV": 0, "conduction_spin_splitting_coefficient_α_eV_Å": 0}, "ground_state": {"method": "r²SCAN+rVV10", "program": "dft", "energy_above_hull_meV_per_atom": 10, "magnetic_order": "none"}, "notes_on_the_results": {"notes": ["Without the coupling, neither edge is a threefold level that lies clear of the other bands, so no split-off energy is given."]}, "run_times": {"this_property": ["r²SCAN single point, 2 runs (9 atoms): 5 s (4×4×4 k-mesh) and 12 s (150 k-points) on 4 vCPUs.", "r²SCAN single point with band energies, 2 runs (9 atoms, 4×4×4 k-mesh): 5 s (bands at 11 k-points) and 7 s (bands at 48 k-points) on 4 vCPUs (AMD EPYC).", "r²SCAN+SOC single point with band energies (9 atoms, 4×4×4 k-mesh, with a search for the band edges over many further k-points): 5 s on 16 vCPUs (AMD EPYC).", "Together these used 3.3 vCPU-minutes."]}}